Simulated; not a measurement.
{"formula": "NiV2O4(SeO3)2", "space_group": "P-1", "property": "band gap", "method": {"name": "HSE06, without phonons or spin–orbit coupling", "program": "dft", "known_error": "In our tests on 44 magnetic insulators of 3d metals, HSE06 missed the measured gap, mostly an edge of absorption, by 0.7 eV on average, and was usually too wide."}, "notes": ["Whether the gap is direct is judged in the zone of the magnetic cell, which is twice as large as the crystal's primitive cell and folds its bands.", "Excitations within a partly filled d shell can absorb light far below this gap.", "The remaining notes are on the crystal's structure and ground state.", "r²SCAN+U can choose the wrong magnetic order, or give one to a crystal that really has none."], "values": {"band_gap_eV": 3.22, "gap_type": "indirect", "least_direct_gap_eV": 3.42, "sizes_of_the_largest_moments_within_atomic_spheres_μB": {"Ni": 1.72}}, "structure": {"cell": {"a": 4.874, "b": 6.298, "c": 6.561, "alpha": 80.39, "beta": 68.73, "gamma": 73.39}, "sites": [["Ni", "1a", 0, 0, 0], ["V", "2i", 0.2878, 0.1129, 0.3653], ["Se", "2i", 0.4057, 0.6208, 0.2468], ["O", "2i", 0.169, 0.8191, 0.4408], ["O", "2i", 0.2208, 0.1429, 0.135], ["O", "2i", 0.2177, 0.6774, 0.0697], ["O", "2i", 0.2942, 0.3933, 0.4084], ["O", "2i", 0.3357, 0.0163, 0.702]], "relaxed_in": "r²SCAN+U (U = 2.4 eV on Ni and 1 eV on V)", "starting_structure": "a calculated one from the Open Quantum Materials Database"}, "ground_state": {"method": "r²SCAN+U", "program": "dft", "energy_above_hull_meV_per_atom": 0, "band_gap_eV": 2.3, "magnetic_order": "antiferromagnetic"}, "run_times": {"this_property": ["HSE06 single point with band energies (30 atoms, 24 k-points, bands at 5 k-points, spin-polarised): 1.8 min on 16 vCPUs (AMD EPYC)."]}}